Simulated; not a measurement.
{"material": "amorphous Lu₀.₇Sn₀.₃O₁.₆₅ on GaN", "family": "amorphous insulators on GaN and silicon carbide", "design": {"channel": "GaN", "host": "Lu", "guest": "Sn", "share": 0.3, "nitrogen": 0}, "what": "one cell of amorphous Lu₀.₇Sn₀.₃O₁.₆₅", "formula": "Lu28Sn12O66", "method": "Quenched from the melt with the learned potential PET-MAD, which also gave the vibrations, and relaxed with its cell in r²SCAN (our DFT code). The gap with vibrations is from one snapshot, so its difference from the gap at rest is noisy. A gap is at Γ. It passes over one filled level for every 20 anions, and up to as many empty ones that are spread over fewer than ten atoms. The optical permittivity is from r²SCAN in VASP.", "check_against_measurements": {"summary": "Barriers for holes were compared with 18 photoemission values from three groups, mostly of simple oxides on GaN. A change of insulator within one group's values was 0.63 eV off, against 1.03 eV for predicting no change, but among the metal oxides alone it was hardly better than predicting no change. Barriers for electrons failed the same check (1.6 eV off, no better than no change), and oxynitrides, the interface's own dipole and the other properties are unchecked.", "properties": {"barrier for holes": {"bar": "missed, with an error in a change of 0.63 eV, where 0.5 was allowed and predicting no change gives 1.03", "least_change_taken_as_resolved": "0.65 eV"}}, "failed": {"barrier for electrons": "an error in a change of 1.63 eV, against a bar of 0.50 and 1.60 for predicting no change"}}, "known_limit": "Against 12 measured cases on GaN and SiC, ten of this method's conduction edges were within about 0.8 eV, as often high as low. MgO's was about 3 eV too low, and that of an oxide of Al and Ti 1.5 eV too high. So a change in the barrier for electrons between insulators was no better than predicting none.", "caveats": ["By our own rule, a cell is partly crystallised if its cations' strongest Bragg peak is over half a perfect crystal's. Glassy ones have 0.15 to 0.4 of it, and some lie between.", "The hybrid's gaps of these glasses can miss those of real films by about 2 eV either way. Silica's is 9.9 eV against a measured 8.9 (Afanas'ev and Stesmans, 2000), and MgO's barriers on GaN are 2.3 eV for holes and 0.1 for electrons, against a measured 1.2 and 2.8 (Supardan and colleagues, 2019)."], "quench_ps": 14.7, "partly_crystallised": false, "density_g_cm3": 8.323, "optical_permittivity_zz": 3.717, "gap_ev": {"r2scan": 2.656, "hse06": 3.809, "dielectric_dependent_pbe0": 4.73, "dielectric_dependent_pbe0_with_vibrations": 4.444}, "cations": {"Lu": {"anions_around": 6.25, "median_bond_angstrom": 2.248}, "Sn": {"anions_around": 5.5, "median_bond_angstrom": 2.06}}, "largest_force_left_ev_angstrom": 0.026, "structure_from_learned_potential": {"lattice_angstrom": [[11.347, 0.0, 0.0], [0.0, 11.347, 0.0], [0.0, 0.0, 11.347]], "sites_fractional": [["O", 0.4993, 0.043, 0.9506], ["O", 0.2866, 0.2382, 0.9862], ["O", 0.1618, 0.7198, 0.9348], ["O", 0.7744, 0.8987, 0.8563], ["O", 0.5199, 0.9397, 0.143], ["O", 0.2609, 0.069, 0.4286], ["Sn", 0.5329, 0.5834, 0.3383], ["Sn", 0.0189, 0.5512, 0.3289], ["Lu", 0.8543, 0.7373, 0.1501], ["O", 0.2766, 0.9559, 0.8884], ["Lu", 0.6735, 0.9591, 0.0025], ["O", 0.6658, 0.6719, 0.2156], ["O", 0.8652, 0.6771, 0.9685], ["Sn", 0.0099, 0.6959, 0.8468], ["Sn", 0.9172, 0.1919, 0.9394], ["O", 0.7792, 0.0717, 0.6013], ["Lu", 0.4938, 0.6687, 0.637], ["Sn", 0.7251, 0.7256, 0.8408], ["O", 0.527, 0.2538, 0.5099], ["O", 0.302, 0.3334, 0.2387], ["Lu", 0.3899, 0.1962, 0.3733], ["Lu", 0.1757, 0.9814, 0.278], ["Lu", 0.2411, 0.848, 0.7362], ["O", 0.2702, 0.3014, 0.491], ["O", 0.1344, 0.9397, 0.6021], ["O", 0.7253, 0.8952, 0.4287], ["Lu", 0.1677, 0.3482, 0.8746], ["O", 0.7726, 0.5251, 0.5748], ["O", 0.4526, 0.7351, 0.2962], ["O", 0.0316, 0.8734, 0.8275], ["Lu", 0.8363, 0.4809, 0.7482], ["O", 0.5221, 0.2699, 0.0602], ["O", 0.6881, 0.4497, 0.0601], ["O", 0.0292, 0.5133, 0.8288], ["Sn", 0.4684, 0.1071, 0.12], ["O", 0.7958, 0.103, 0.0274], ["Lu", 0.3076, 0.6001, 0.9056], ["O", 0.2432, 0.8356, 0.3797], ["O", 0.8683, 0.6748, 0.7366], ["Lu", 0.1195, 0.9115, 0.994], ["O", 0.4633, 0.4782, 0.9414], ["O", 0.7256, 0.3246, 0.6966], ["O", 0.1128, 0.6894, 0.6829], ["Sn", 0.653, 0.3972, 0.5399], ["Lu", 0.2918, 0.7256, 0.218], ["Lu", 0.6066, 0.8486, 0.2912], ["Lu", 0.9042, 0.0231, 0.1694], ["O", 0.9426, 0.1419, 0.7717], ["O", 0.8205, 0.3375, 0.8997], ["O", 0.811, 0.0978, 0.3242], ["Sn", 0.2467, 0.4417, 0.3767], ["O", 0.0294, 0.3169, 0.0065], ["Lu", 0.6121, 0.3681, 0.8772], ["Lu", 0.8938, 0.955, 0.7311], ["O", 0.4779, 0.266, 0.7862], ["O", 0.5554, 0.1762, 0.269], ["O", 0.3453, 0.0216, 0.6555], ["O", 0.1325, 0.5401, 0.4883], ["O", 0.0705, 0.3806, 0.3233], ["O", 0.0419, 0.0865, 0.0208], ["O", 0.3925, 0.74, 0.8132], ["O", 0.7551, 0.8984, 0.1613], ["Lu", 0.4126, 0.8538, 0.9808], ["Lu", 0.3909, 0.3464, 0.6439], ["O", 0.9129, 0.8468, 0.5816], ["O", 0.6805, 0.5507, 0.8485], ["O", 0.1858, 0.5811, 0.2733], ["O", 0.6367, 0.4424, 0.3674], ["Sn", 0.8661, 0.2284, 0.6275], ["O", 0.4938, 0.9954, 0.4147], ["Lu", 0.8746, 0.4418, 0.0575], ["Sn", 0.3547, 0.9273, 0.497], ["O", 0.525, 0.4773, 0.642], ["Sn", 0.3822, 0.3858, 0.0752], ["O", 0.9809, 0.3786, 0.6512], ["O", 0.3898, 0.6816, 0.0573], ["O", 0.4885, 0.4848, 0.1866], ["O", 0.2329, 0.4595, 0.0156], ["Lu", 0.7726, 0.7154, 0.5391], ["O", 0.9917, 0.1569, 0.5173], ["O", 0.9915, 0.8621, 0.1224], ["Lu", 0.1558, 0.2341, 0.1351], ["O", 0.6045, 0.7764, 0.9667], ["Lu", 0.9267, 0.2511, 0.3471], ["O", 0.3952, 0.5134, 0.4329], ["O", 0.9389, 0.5704, 0.1779], ["O", 0.9354, 0.6751, 0.4132], ["O", 0.2544, 0.8836, 0.1264], ["O", 0.5948, 0.6797, 0.4728], ["Lu", 0.3652, 0.1212, 0.827], ["Lu", 0.6495, 0.3403, 0.2076], ["Lu", 0.5745, 0.6027, 0.0525], ["Lu", 0.8882, 0.9841, 0.4563], ["O", 0.3498, 0.7802, 0.5872], ["Lu", 0.6527, 0.1045, 0.4466], ["O", 0.0201, 0.9103, 0.3564], ["O", 0.6482, 0.7561, 0.6862], ["O", 0.2576, 0.4705, 0.7406], ["O", 0.8385, 0.3237, 0.197], ["O", 0.7794, 0.2798, 0.4736], ["Sn", 0.1054, 0.5118, 0.6582], ["Lu", 0.0811, 0.7899, 0.4968], ["O", 0.3118, 0.1126, 0.1988], ["Lu", 0.1711, 0.1268, 0.5863], ["O", 0.228, 0.2272, 0.7385], ["O", 0.0509, 0.1338, 0.2522]]}, "structure_after_r2scan": {"lattice_angstrom": [[11.22, 0.057, 0.143], [0.057, 11.533, -0.348], [0.143, -0.348, 11.391]], "sites_fractional": [["O", 0.4974, 0.0451, 0.9491], ["O", 0.2845, 0.2455, 0.9929], ["O", 0.1634, 0.7185, 0.9336], ["O", 0.7742, 0.8954, 0.8422], ["O", 0.516, 0.948, 0.1362], ["O", 0.2452, 0.0724, 0.4412], ["Sn", 0.5476, 0.5967, 0.3333], ["Sn", 0.0272, 0.5407, 0.3193], ["Lu", 0.8659, 0.7453, 0.1474], ["O", 0.2786, 0.9539, 0.8906], ["Lu", 0.6722, 0.9617, 0.9908], ["O", 0.6776, 0.6779, 0.2086], ["O", 0.8689, 0.6956, 0.9657], ["Sn", 0.0123, 0.6924, 0.8449], ["Sn", 0.922, 0.1886, 0.932], ["O", 0.7778, 0.0734, 0.603], ["Lu", 0.4838, 0.6647, 0.6241], ["Sn", 0.7253, 0.7238, 0.8392], ["O", 0.5253, 0.2541, 0.514], ["O", 0.3111, 0.3435, 0.242], ["Lu", 0.383, 0.19, 0.3793], ["Lu", 0.1657, 0.9786, 0.2799], ["Lu", 0.2398, 0.8431, 0.7372], ["O", 0.2876, 0.3229, 0.4893], ["O", 0.1089, 0.937, 0.6208], ["O", 0.7066, 0.9218, 0.4131], ["Lu", 0.1651, 0.3554, 0.8824], ["O", 0.7754, 0.5113, 0.5816], ["O", 0.4618, 0.7447, 0.2947], ["O", 0.033, 0.8658, 0.8313], ["Lu", 0.8381, 0.4755, 0.7553], ["O", 0.5191, 0.2715, 0.0638], ["O", 0.688, 0.4419, 0.065], ["O", 0.0291, 0.5117, 0.8296], ["Sn", 0.4636, 0.1133, 0.1197], ["O", 0.7897, 0.1083, 0.0138], ["Lu", 0.3141, 0.5989, 0.9017], ["O", 0.2439, 0.8404, 0.3797], ["O", 0.8718, 0.6653, 0.7342], ["Lu", 0.1208, 0.9099, 0.9958], ["O", 0.4671, 0.4728, 0.9428], ["O", 0.7211, 0.3264, 0.7019], ["O", 0.1152, 0.6789, 0.6791], ["Sn", 0.6481, 0.3957, 0.541], ["Lu", 0.2995, 0.7256, 0.2185], ["Lu", 0.6079, 0.8599, 0.2716], ["Lu", 0.8956, 0.0352, 0.1561], ["O", 0.9547, 0.1395, 0.7611], ["O", 0.8286, 0.3337, 0.8992], ["O", 0.8149, 0.099, 0.3213], ["Sn", 0.2743, 0.4579, 0.3839], ["O", 0.0302, 0.3122, 0.0123], ["Lu", 0.617, 0.3573, 0.8833], ["Lu", 0.9077, 0.9496, 0.7253], ["O", 0.4815, 0.2561, 0.7915], ["O", 0.5527, 0.1783, 0.2679], ["O", 0.3316, 0.0194, 0.6593], ["O", 0.1294, 0.5164, 0.4844], ["O", 0.0632, 0.3722, 0.2905], ["O", 0.0353, 0.0817, 0.0097], ["O", 0.3882, 0.7334, 0.8036], ["O", 0.7564, 0.9028, 0.1452], ["Lu", 0.4112, 0.8543, 0.9835], ["Lu", 0.393, 0.337, 0.6552], ["O", 0.8981, 0.8414, 0.5724], ["O", 0.6876, 0.5509, 0.8662], ["O", 0.197, 0.5823, 0.2812], ["O", 0.6305, 0.4443, 0.3708], ["Sn", 0.8616, 0.2259, 0.629], ["O", 0.4794, 0.0124, 0.4109], ["Lu", 0.8753, 0.4297, 0.0722], ["Sn", 0.3514, 0.9325, 0.4952], ["O", 0.516, 0.4765, 0.6434], ["Sn", 0.3812, 0.3924, 0.0769], ["O", 0.9833, 0.3695, 0.6511], ["O", 0.3964, 0.6844, 0.0523], ["O", 0.4866, 0.4993, 0.1874], ["O", 0.235, 0.4704, 0.018], ["Lu", 0.7807, 0.6914, 0.5489], ["O", 0.9882, 0.1532, 0.5114], ["O", 0.9985, 0.8775, 0.1345], ["Lu", 0.1544, 0.2435, 0.1496], ["O", 0.6032, 0.7788, 0.9658], ["Lu", 0.9269, 0.2493, 0.3514], ["O", 0.4039, 0.5564, 0.44], ["O", 0.946, 0.5752, 0.173], ["O", 0.9435, 0.6589, 0.4203], ["O", 0.2567, 0.8789, 0.1277], ["O", 0.6102, 0.6814, 0.4727], ["Lu", 0.362, 0.1203, 0.8323], ["Lu", 0.6425, 0.339, 0.2101], ["Lu", 0.5827, 0.6024, 0.0459], ["Lu", 0.8784, 0.9799, 0.4517], ["O", 0.3481, 0.7897, 0.5809], ["Lu", 0.6504, 0.1075, 0.4419], ["O", 0.0206, 0.8969, 0.3657], ["O", 0.6436, 0.7347, 0.6896], ["O", 0.258, 0.4681, 0.7433], ["O", 0.8319, 0.3165, 0.2036], ["O", 0.7746, 0.2758, 0.4771], ["Sn", 0.1078, 0.5013, 0.656], ["Lu", 0.0777, 0.7869, 0.4963], ["O", 0.3044, 0.1173, 0.204], ["Lu", 0.1518, 0.1153, 0.6073], ["O", 0.2288, 0.2291, 0.7448], ["O", 0.0486, 0.129, 0.2471]]}, "run_times": ["r²SCAN and HSE06 on the channel's crystal in our DFT code (4 atoms): 11 s on 16 vCPUs (Intel Xeon).", "melt, quench and vibrations of the glass with PET-MAD, 6 runs (106 atoms): 995 to 1,423 s each on 4 vCPUs (Intel Xeon).", "r²SCAN relaxation of the glass in our DFT code, 6 runs (106 atoms): 436 to 1,672 s each on 16 vCPUs (AMD EPYC, Intel Xeon).", "levels of the glass in our DFT code, once with HSE06 and twice with dielectric-dependent PBE0, 6 runs (106 atoms): 531 to 968 s each on 16 vCPUs (AMD EPYC, Intel Xeon).", "melt and quench of the insulator on the channel with PET-MAD, 10 runs (283 atoms): 881 to 1,497 s each on 16 vCPUs (AMD EPYC).", "r²SCAN relaxation of the stack in our DFT code, 10 runs (373 atoms): 369 to 1,228 s each on 16 vCPUs (AMD EPYC, Intel Xeon)."]}